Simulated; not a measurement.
{"formula": "C3H9AsN6O4", "space_group": "P-1", "property": "surface energy and band edges", "of": {"face": "(0 1 1)", "termination": "H, with H2O2 at 0.53 Å beneath it as cut"}, "method": {"name": "r²SCAN+rVV10 on a slab, with HSE06 for the band edges that are marked so", "program": "dft", "known_error": "In our tests on ten faces, ionisation energies were on average 0.4 eV off in HSE06 and 0.8 in r²SCAN, and up to 1.1 and 1.7 too low (MgO), and seven faces' affinities 0.3 and 0.4 eV off on average, and up to 0.9 and 1.2; the surface energy is untested."}, "notes": ["Layers, chains or molecules can stay where the learned potential left them, with forces under the limit, so the outer atoms' moves are unsure.", "The slab is bare and stoichiometric. A learned potential (PET-OMat) chose its cut and starting positions, from which r²SCAN+rVV10 relaxed it, with its middle held. A reconstruction may have been missed.", "The remaining notes are on the crystal's structure and ground state.", "In a crystal of molecules, the gap in r²SCAN+rVV10 was typically 35 to 45% narrower than by G₀W₀ in our tests."], "caution": "The crystal's structure or ground state is in some doubt; see the notes after the results.", "values": {"surface_energy_J_per_m2": 0.23, "ionisation_energy_eV": 6.34, "electron_affinity_eV": 1.75, "ionisation_energy_hse06_eV": 6.93, "electron_affinity_hse06_eV": 1.28, "gap_at_face_eV": 4.59, "tensile_surface_stress_averaged_over_directions_N_per_m": 0.1, "outer_atoms_move_out_from_slab_middle_A": {"H": 0.03}}, "structure": {"cell": {"a": 4.651, "b": 9.163, "c": 10.312, "alpha": 82.2, "beta": 87.79, "gamma": 82}, "sites": [["C", "2i", 0.0785, 0.3313, 0.3769], ["C", "2i", 0.057, 0.8699, 0.7152], ["C", "2i", 0.2353, 0.8148, 0.5167], ["H", "2i", -0.0608, 0.9049, 0.9018], ["H", "2i", 0.1884, 0.5244, 0.4248], ["H", "2i", 0.1521, 0.7463, 0.127], ["H", "2i", 0.1469, 0.0316, 0.8192], ["H", "2i", 0.2473, 0.2673, 0.2009], ["H", "2i", 0.3083, 0.4804, 0.2739], ["H", "2i", 0.2994, 0.5672, 0.8897], ["H", "2i", 0.3949, 0.7905, 0.3342], ["H", "2i", 0.4805, 0.0666, 0.5942], ["As", "2i", 0.3662, 0.3188, 0.9367], ["O", "2i", 0.1451, 0.1925, 0.9306], ["O", "2i", 0.1847, 0.4871, 0.8699], ["O", "2i", 0.345, 0.708, 0.1724], ["O", "2i", 0.4874, 0.3212, 0.0862], ["N", "2i", 0.105, 0.2437, 0.2795], ["N", "2i", 0.0276, 0.948, 0.815], ["N", "2i", 0.0892, 0.6967, 0.5187], ["N", "2i", 0.2334, 0.4439, 0.3642], ["N", "2i", 0.2303, 0.9018, 0.6132], ["N", "2i", 0.4021, 0.8464, 0.4123]], "relaxed_in": "r²SCAN+rVV10", "starting_structure": "a calculated one from the Materials Cloud three-dimensional crystals database, as copied in the data set Massive Atomic Diversity", "slab": {"atoms": 138, "thickness_A": 21.7, "surface_cell": {"a": 4.65, "b": 12.83, "gamma": 86.1}}}, "ground_state": {"method": "r²SCAN+rVV10", "program": "dft", "energy_above_hull_meV_per_atom": 53, "magnetic_order": "none"}, "notes_on_the_results": {"notes": ["The cut breaks only hydrogen bonds, 6.7 H···O (1.96 to 1.99 Å) and 3.4 H···N (1.96 Å) per nm², for the two new faces together.", "The remaining notes are on the crystal's structure and ground state.", "The crystal's relaxation moved far from the starting structure."]}, "run_times": {"this_property": ["The learned potential PET-OMat, first guess at the structure, which DFT may not use (46 atoms): 20 s on 4 vCPUs (AMD EPYC).", "The learned potential PET-OMat, screening and relaxations of candidate slabs, 4 runs: from 3.5 min (at most 128 atoms, 1 face) to 32 min (at most 200 atoms, 10 faces) on 16 vCPUs, summing to 46 min.", "r²SCAN+rVV10 relaxation in a fixed cell, 6 runs (cell with vacuum): from 71 s (138 atoms, 8 k-points, 5 steps) to 3.0 min (230 atoms, 4 k-points, 15 steps) on 16 vCPUs (Intel Xeon), summing to 11 min.", "r²SCAN+rVV10 single point, 12 runs: from 8 s (46 atoms, 30 k-points) to 59 s (230 atoms, 4 k-points, cell with vacuum) on 16 vCPUs (Intel Xeon), summing to 5.8 min.", "r²SCAN+rVV10 single point with band energies, 5 runs: from 5 s (46 atoms, 12 k-points, bands at 1 k-point) to 3.3 min (230 atoms, 4 k-points, bands at 14 k-points, cell with vacuum) on 16 vCPUs (Intel Xeon), summing to 6.4 min.", "HSE06 single point with band energies (46 atoms, 12 k-points, bands at 4 k-points): 36 s on 16 vCPUs (Intel Xeon).", "HSE06 single point, 3 runs (cell with vacuum): from 39 s (92 atoms, 3 k-points) to 5.4 min (138 atoms, 4 k-points) on 16 vCPUs (Intel Xeon), summing to 8.3 min.", "Together these used 21 vCPU-hours.", "These runs were for 3 cuts of its faces together."]}}